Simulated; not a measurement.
{"formula": "Ca3Ga2Si3O12", "space_group": "Ia-3d", "property": "vacancy", "of": {"defect": "Ga vacancy", "charge": 0}, "method": {"name": "r²SCAN supercell, relaxed in a fixed cell", "program": "dft", "known_error": "In 25 pure metals the vacancy's energy was 0.3 eV from the measured one on average and up to 1.1 eV off, and five vacancies other than O's in compounds with a gap were 0.2 to 1.1 eV too low; no alloy or metallic compound was checked, and of magnetic compounds only two oxides, whose O vacancies were 0.3 and 0.9 eV too high."}, "notes": ["It is in a supercell of 80 atoms that repeats every 10.4 Å.", "In the compound the chemical potential of Ga is at most its element's, and wherever it is lower, the vacancy costs less by as much.", "Only the neutral defect was calculated, though in a crystal with a gap a charged one may cost less.", "The remaining notes are on the crystal's structure and ground state.", "The gap in r²SCAN is typically 20 to 30% too narrow, by our tests."], "caution": "Some of these results are doubtful; see the notes after them.", "values": {"formation_energy_with_its_atom_put_in_its_element_eV": 10.98, "the_same_with_no_atom_moved_eV": 11.68, "element_as": "α-Ga (space group Cmce)", "change_of_net_moment_muB": 1.0}, "structure": {"cell": {"a": 11.982}, "sites": [["Ca", "24c", 0.125, 0, 0.25], ["Ga", "16a", 0, 0, 0], ["Si", "24d", 0.375, 0, 0.25], ["O", "96h", 0.0388, 0.0477, 0.6542]], "relaxed_in": "r²SCAN", "starting_structure": "a calculated one from the Materials Project"}, "ground_state": {"method": "r²SCAN", "program": "dft", "energy_above_hull_meV_per_atom": 0, "magnetic_order": "none"}, "notes_on_the_results": {"notes": ["Relaxing moves the nearest atoms: 6 O by between 0.24 Å inwards and 0.19 Å outwards. That counts only the distance from the site, and the whole move is up to 0.91 Å. The distances that shorten by 0.4 Å or more, to under 3.6 Å, are 1 O–O from 2.79 to 1.48 Å, 1 Ca–O from 3.75 to 3.19 Å, 1 Ca–O from 3.75 to 3.32 Å, 1 O–Si from 3.27 to 2.68 Å, 1 O–Si from 3.61 to 2.73 Å, 1 O–O from 3.47 to 2.94 Å and 2 more, which may include new bonds.", "The crystal's gap in r²SCAN is 5.29 eV, and the vacancy leaves 2.0 electrons in it, about 0.5 eV above the valence band, and 1.0 empty states in it, about 0.6 eV above the valence band, and 2.0 empty states in it, about 4.0 eV above the valence band. Further filled levels lie up to about 0.3 eV above the valence band.", "Many real oxides, nitrides and halides trap a hole on one or two anions beside a cation's vacancy, and a functional without exact exchange tends to spread it. So such a vacancy's empty levels may lie much deeper in the gap, and nothing here shows that it is a shallow acceptor.", "One Ga lies 6.0 Å away, about as far as the supercell reaches, yet its bond to one O, which is 4.2 Å from the defect, goes from 1.99 to 2.10 Å. So the distortion may be that of the defect and its copies together, and a lone one's may differ. A learned potential (PET-OMat) gave DFT its first guess. It also pushed the atoms around this vacancy to look for other minima, and the lowest that it reached in that way led DFT to the form that counts. Such a search can miss a still lower one. Three further starting structures for DFT had a new bond between two of the vacancy's anions, or one anion moved into the empty site. Those gave no clearly lower form. Also relaxed: the same site from its first guess, 0.01 eV higher (its largest move is O's 0.14 Å); the same site from a starting structure with bonded anions, 0.69 eV higher (its largest move is O's 1.73 Å, its shortest new contact is O–O at 1.38 Å and its highest filled level lies about 0.7 eV above the valence band)."]}, "run_times": {"this_property": ["The learned potential PET-OMat, relaxations of a supercell with a vacancy (79 atoms, 1 defect position): 51 s on 16 vCPUs (Intel Xeon).", "r²SCAN relaxation in a fixed cell, 11 runs (2×2×2 k-mesh): from 14 s (79 atoms, 6 steps) to 73 s (79 atoms, 16 steps) on 16 vCPUs, summing to 7.9 min.", "r²SCAN single point, 15 runs (79 atoms, spin-polarised): from 9 s (2×2×2 k-mesh) to 3.2 min (3×3×3 k-mesh) on 16 vCPUs, summing to 11 min.", "r²SCAN single point, 2 runs (80 atoms): 23 s (3×3×3 k-mesh) and 32 s (2×2×2 k-mesh) on 4 vCPUs (Intel Xeon).", "Together these used 5.2 vCPU-hours.", "Its runs, timed or not, include those on the perfect crystal, but not any shared ones behind its element's energy."]}}